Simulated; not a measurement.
{"formula": "Ac2Ir5B4", "space_group": "Fmmm", "property": "Bader charges", "method": {"name": "r²SCAN, with Bader's analysis of the density", "program": "our DFT code", "known_error": "In our tests on over 100 crystals, our DFT code's and VASP's mean charges of an element differed by 0.01 e in the median, and by about 0.3 e at most, in perchlorates, where our DFT code's match a calculation with all the electrons."}, "notes": ["Sites are numbered by element in the order of the structure's list, and are given only where an element's atoms differ by 0.05 e or more.", "A Bader charge is not an oxidation state: in a salt it's usually smaller, and in an alloy it also counts how the atoms share the space.", "Our own script averages the atoms' charges, and gives any maximum of the density on a bond between two like atoms of a non-metal or metalloid to those atoms.", "Electrons between the atoms, as in an electride, count as an atom's unless the density has a maximum there.", "The values leave out spin–orbit coupling."], "values": {"mean_charges_e": {"Ac": 1.73, "Ir": -0.67, "B": -0.03}, "charges_of_unlike_sites_e": {"Ir1": -0.79, "Ir2": -0.52, "Ir3": -0.76}, "mean_basin_volumes_Å3": {"Ac": 21.2, "Ir": 18.1, "B": 8.1}}, "structure": {"cell": {"a": 5.606, "b": 10.321, "c": 11.433}, "sites": [["Ac", "8i", 0, 0, 0.3555], ["Ir", "4a", 0, 0, 0], ["Ir", "8e", 0.25, 0.25, 0], ["Ir", "8f", 0.25, 0.25, 0.25], ["B", "16m", 0, 0.1641, 0.1279]], "relaxed_in": "r²SCAN", "starting_structure": "a calculated one, made by putting other elements into a structure from the Materials Project or the Crystallography Open Database and relaxing it with the learned potential PET-OMat"}, "ground_state": {"method": "r²SCAN", "program": "our DFT code", "energy_above_hull_meV_per_atom": 2, "magnetic_order": "none"}, "run_times": {"this_property": ["Our DFT code, r²SCAN single point with Bader charges (11 atoms, 640 k-points): 31 s on 16 vCPUs (Intel Xeon)."]}}